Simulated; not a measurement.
{"formula": "Sr2NH", "space_group": "R-3m", "property": "Seebeck coefficient against doping and temperature", "of": {"carriers": "holes"}, "method": {"name": "Boltzmann equation at a constant relaxation time, on r²SCAN's bands with spin–orbit coupling", "program": "The DFT code and BoltzTraP2 26.3.1", "known_error": "In our only tests with gaps over 1 eV in r²SCAN, on three oxides and TiCoSb, whose gaps reach 2.2 eV, it fell short of all 14 measured coefficients, typically by a third."}, "notes": ["BoltzTraP2 interpolated the bands from 249 k-points that symmetry leaves distinct, and misses further points near the edges by about 1 meV.", "Each mass is that of one parabolic band with as many holes and the same conductivity or Seebeck coefficient.", "The values without an axis are for grains of all orientations side by side.", "While one sign of carrier conducts, the coefficient depends on how the relaxation time changes with energy, and not on its length. The second set of values has scattering in proportion to the density of states, which in doped crystals missed measurements by more, nearly always falling short, and sometimes had the wrong sign.", "Doping only moves the Fermi level in the static crystal's bands, which is crude at 10²¹ per cm³. Phonon drag and polarons are left out, and whether the crystal can be so doped or so heated isn't calculated.", "The remaining notes are on the crystal's structure and ground state.", "The gap in r²SCAN is typically 20 to 30% too narrow, by our tests."], "caution": "Some of these results are doubtful; see the notes after them.", "values": {"net_doping_per_cm3": [1e+18, 1e+19, 1e+20, 1e+21], "seebeck_coefficient_microvolt_per_K": {"300 K": [875, 677, 478, 280], "600 K": [942, 744, 545, 347], "900 K": [970, 772, 574, 375]}, "seebeck_coefficient_with_scattering_by_density_of_states_microvolt_per_K": {"300 K": [872, 674, 476, 285], "600 K": [988, 790, 592, 396], "900 K": [1011, 815, 617, 418]}, "seebeck_coefficient_by_axis_microvolt_per_K": {"a": {"300 K": [881, 683, 485, 287], "600 K": [950, 751, 553, 355], "900 K": [974, 777, 578, 380]}, "c": {"300 K": [848, 650, 451, 251], "600 K": [893, 695, 497, 298], "900 K": [936, 738, 540, 342]}}, "conductivity_over_relaxation_time_1e18_per_ohm_m_s": {"300 K": [0.0024, 0.024, 0.24, 2.3], "600 K": [0.0018, 0.018, 0.18, 1.8], "900 K": [0.0017, 0.017, 0.17, 1.7]}, "conductivity_over_relaxation_time_by_axis_1e18_per_ohm_m_s": {"a": {"300 K": [0.0029, 0.029, 0.29, 2.8], "600 K": [0.0024, 0.024, 0.24, 2.4], "900 K": [0.0023, 0.023, 0.23, 2.3]}, "c": {"300 K": [0.0014, 0.014, 0.14, 1.3], "600 K": [0.00077, 0.0077, 0.077, 0.74], "900 K": [0.0006, 0.006, 0.059, 0.58]}}, "fermi_level_below_the_valence_band_top_eV": {"300 K": [-0.22, -0.16, -0.1, -0.03], "600 K": [-0.47, -0.35, -0.23, -0.11], "900 K": [-0.74, -0.56, -0.38, -0.2]}, "conductivity_mass_in_electron_masses": {"300 K": [12, 12, 12, 12], "600 K": [15, 15, 15, 16], "900 K": [16, 16, 16, 16]}, "seebeck_mass_in_electron_masses": {"300 K": [19, 19, 19, 19], "600 K": [16, 16, 16, 16], "900 K": [13, 13, 13, 13]}, "highest_power_factor_over_relaxation_time_1e10_W_per_m_K2_s": {"300 K": 18, "600 K": 22, "900 K": 24}, "doping_at_that_power_factor_per_cm3": {"300 K": 1e+21, "600 K": 1e+21, "900 K": 1e+21}, "seebeck_coefficient_at_that_power_factor_microvolt_per_K": {"300 K": 280, "600 K": 347, "900 K": 375}, "gap_of_these_bands_eV": 2.11}, "structure": {"cell": {"a": 3.806, "c": 18.932}, "sites": [["Sr", "6c", 0, 0, 0.2615], ["N", "3a", 0, 0, 0], ["H", "3b", 0, 0, 0.5]], "relaxed_in": "r²SCAN", "starting_structure": "a calculated one from the Materials Project"}, "ground_state": {"method": "r²SCAN", "program": "dft", "energy_above_hull_meV_per_atom": 0, "magnetic_order": "none"}, "notes_on_the_results": {"notes": ["The holes are so heavy that they may hop rather than move in bands, which the calculation assumes.", "The bands have a gap of 2.11 eV, against a gap of 2.11 eV without spin–orbit coupling.", "Within 0.3 eV of their top, the valence bands have maxima at a point near k = (0.22, 0.22, 1.5) (6 valleys), at the zone-boundary point k = (0.5, 0, 0.5) (3 valleys), at the zone-boundary point k = (0, 0.5, 1) (3 valleys, 0.08 eV lower) and at the zone-boundary point k = (0, 0, 1.5) (one valley, 0.19 eV lower). Here k is in the reciprocal axes of the conventional cell. Valleys with a barrier of under 15 meV between them count as one.", "The highest power factor is sought among the dopings of 10¹⁷ to 10²¹ per cm³ that give the coefficient the carriers' own sign, and leave the Fermi level within 0.5 eV of the gap. At 300, 600 and 900 K it is still rising at one of those limits."]}, "run_times": {"this_property": ["r²SCAN+SOC single point with band energies, 2 runs (4 atoms, 108 k-points): 11 s (bands at 63 k-points) and 13 s (bands at 58 k-points) on 4 vCPUs (AMD EPYC).", "r²SCAN+SOC single point with band energies (4 atoms, 108 k-points, bands at 156 k-points): 7 s on 16 vCPUs (AMD EPYC).", "BoltzTraP2, band interpolation and Boltzmann transport (4 atoms, 5 bands, 249 irreducible k-points): 6 s on 4 vCPUs (AMD EPYC).", "BoltzTraP2, band interpolation and search for valleys (4 atoms, 5 bands, 249 irreducible k-points): 4 s on 4 vCPUs (AMD EPYC).", "Together these used 4.1 vCPU-minutes."]}}